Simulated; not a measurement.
{"formula": "CdBeS2", "space_group": "Pna2_1", "property": "point defect", "of": {"defect": "In on Cd's site"}, "method": {"name": "HSE06 supercell at one k-point, with the atoms held where r²SCAN left them after a search in PBEsol, and corrected for its size", "program": "VASP 6.6.1, with our DFT code for the band gap and the permittivities, and pydefect 0.10.1 for the correction"}, "notes": ["Charges from +1 to −1 were calculated, in a supercell of 64 atoms whose images lie 11.8 Å apart. There, at one mean-value k-point, away from Γ, VASP relaxed eleven defect structures with PBEsol, and then, with r²SCAN, the best at each charge that the defect held. A relaxation stops, often at its first step in the second functional, once it is predicted to gain under 4 meV more in the first or 8 meV in the second, and that gain is counted. One that runs out of steps may have up to 50 meV left. The size correction (after Kumagai and Oba) uses a static permittivity of 8.5 to 9.1 by axis.", "Only the nearest neighbours are listed, so longer bonds may be left out.", "The remaining notes are on the crystal's structure and ground state.", "The gap in r²SCAN is typically 20 to 30% too narrow, by our tests."], "caution": "Some of these results are doubtful; see the notes after them.", "structure": {"cell": {"a": 6.443, "b": 7.657, "c": 6.196}, "sites": [["Cd", "4a", 0.0892, 0.1223, 0], ["Be", "4a", 0.0707, 0.6257, 0.0008], ["S", "4a", 0.0502, 0.596, 0.6592], ["S", "4a", 0.1111, 0.1543, 0.5927]], "relaxed_in": "r²SCAN", "starting_structure": "a calculated one from the Alexandria database"}, "values": {"host_band_gap_eV": 3.6, "stable_charges": [1, 0, -1], "transition_levels": [{"charges": "+1/0", "above_valence_band_eV": 2.91, "below_conduction_band_eV": 0.69}, {"charges": "0/-1", "above_valence_band_eV": 2.97, "below_conduction_band_eV": 0.62}]}, "ground_state": {"method": "r²SCAN", "program": "our DFT code", "energy_above_hull_meV_per_atom": 31, "magnetic_order": "none"}, "notes_on_the_results": {"notes": ["VASP then ran HSE06 on four of the defect's structures and on the perfect cell, with the atoms held. Those are the states that were stable in r²SCAN or might become so, and the hybrid hasn't tested any other charge. The valence-band top is the perfect cell's highest level, moved by r²SCAN's step from its k-point to the true top, and the gap of 3.6 eV is HSE06's by our DFT code.", "As the Fermi level rises through the gap, the defect's charge goes from +1 to 0, then −1. (+1/0) lies 2.91 eV above the valence-band top and 0.69 eV below the conduction-band bottom. (0/−1) lies 2.97 eV above the valence-band top and 0.62 eV below the conduction-band bottom.", "Counting from the valence-band top, the study from r²SCAN's energies, in the same gap, has (+1/0) at 2.54 eV; (0/−1) unsettled at 3.36 eV. That study's energy at a charge of 0 isn't plain r²SCAN's, whose self-interaction tends to spread a carrier. The trapped electron's energy is taken from its orbital, as calculated in the same structure without that carrier. Not all of that study's levels are settled.", "At a charge of +1, it has 4 S at 2.49 Å, where Cd had 4 S at 2.54 Å. At a charge of 0, with one unpaired electron and 44% of the atoms' spin on one In, it has 4 S at 2.62 to 2.68 Å, where Cd had 4 S at 2.54 Å. At a charge of −1, it has 4 S at 2.83 to 2.93 Å and 1 Be at 3.39 Å, where Cd had 4 S at 2.54 Å, and lies 0.3 Å off the site, and one S atom has moved 0.7 Å away from the defect's site.", "With self-interaction taken out, the study in r²SCAN traps an electron 1.05 eV from the conduction-band bottom, at a charge of 0. Methods can differ by half an eV or more on such a carrier, even on one structure.", "The charge 0 is stable by only 0.03 eV, which is within this method's error, so it may not be stable at all. HSE06 often makes so wide a gap too narrow, by a few tenths of an eV or, in the widest, by over 2 eV, so levels may lie further from one edge or both than is given, and one just inside the true gap may be missed."], "on_the_method": {"known_error": "Twenty donors' levels were 0.13 eV from measured ones on average, but the eight deeper than 0.1 eV were 0.3 off and the worst 1.2."}}, "run_times": {"this_property": ["Our DFT code, r²SCAN single point (16 atoms, 36 k-points): 12 s on 4 vCPUs (AMD EPYC).", "Our DFT code, HSE06 single point (16 atoms, 3×3×3 k-mesh): 41 s on 16 vCPUs (AMD EPYC).", "Our DFT code, r²SCAN single point with band energies (16 atoms, 64 k-points, bands at 4 k-points): 17 s on 4 vCPUs (AMD EPYC).", "Our DFT code, r²SCAN DFPT Γ-point phonons, permittivity and Born charges with their ground state (16 atoms, 36 k-points, further k-points of its own for the field's response): 2.8 min on 4 vCPUs (Intel Xeon 6975P-C).", "pydefect, finite-size charge corrections, 17 runs: 2 to 3 s each on 4 vCPUs, summing to 38 s.", "Its runs, timed or not, include those on the perfect crystal, and the semilocal search for the defect's structures."]}}